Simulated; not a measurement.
{"formula": "Ba3AlAs3", "space_group": "Cmce", "property": "electronic permittivity and Born charges", "method": {"name": "HSE06 perturbation theory, with the ions held, on the structure from r²SCAN+rVV10", "program": "dft", "known_error": "In our tests of HSE06 on 19 crystals without moments, the electronic permittivity was typically 2% from the measured one, and at worst 35% too low."}, "notes": ["The indices and the reflectance, at normal incidence, hold well below the gap and above the vibrations, and the polarisability is by Clausius and Mossotti's relation. A single permittivity is a mean over directions, and the single index and the reflectance follow from the mean electronic permittivity. The principal indices are listed lowest first, and the birefringence is their spread.", "Tensors have x along a and y in the plane of a and b, and a Born tensor is that of the atom at its site's listed position, with a row for each direction of the field. An element's sites are numbered in the structure's order.", "The structure's stability wasn't tested in HSE06."], "caution": "Some of these results are doubtful; see the notes after them.", "structure": {"cell": {"a": 19.843, "b": 6.876, "c": 13.301}, "sites": [["Ba", "8f", 0, 0.1682, 0.1538], ["Ba", "16g", 0.1756, 0.1862, 0.87], ["Al", "8d", 0.4173, 0, 0], ["As", "8f", 0, 0.2043, 0.4046], ["As", "16g", 0.1564, 0.19, 0.6181]], "relaxed_in": "r²SCAN+rVV10", "starting_structure": "a measured one from the Crystallography Open Database"}, "values": {"electronic_permittivity": 7.97, "refractive_index": 2.82, "principal_refractive_indices": [2.766, 2.808, 2.893], "birefringence": 0.127, "reflectance_below_the_gap": 0.227, "electronic_polarisability_Å3_per_formula_unit": 37.9, "electronic_permittivity_tensor": [[8.37, 0, 0], [0, 7.65, 0], [0, 0, 7.88]], "born_charges_e": [{"site": "Ba1", "mean": 2.4, "tensor": [[2.2, 0, 0], [0, 2.43, -0.55], [0, -0.19, 2.58]]}, {"site": "Ba2", "mean": 2.7, "tensor": [[2.85, -0.1, 0.04], [-0.49, 2.67, 0.46], [-0.04, 0.13, 2.59]]}, {"site": "Al", "mean": 1.96, "tensor": [[2.52, 0, 0], [0, 1.64, -0.37], [0, -0.49, 1.72]]}, {"site": "As1", "mean": -2.97, "tensor": [[-3.27, 0, 0], [0, -3.01, 0.59], [0, 0.61, -2.63]]}, {"site": "As2", "mean": -3.4, "tensor": [[-3.58, -0.28, -0.54], [-0.33, -3.2, -0.36], [-0.56, -0.3, -3.42]]}]}, "ground_state": {"method": "r²SCAN+rVV10", "program": "dft", "energy_above_hull_meV_per_atom": 0, "magnetic_order": "none"}, "notes_on_the_results": {"notes": ["Where the gap without exact exchange is narrow or closed, as it is here, HSE06's electronic permittivity can be far off.", "The remaining notes are on the crystal's structure and ground state.", "Learned potentials relaxed some other structures of this formula and put them higher, and DFT didn't calculate them, so one may still be lower.", "At its size, the gap in r²SCAN+rVV10 is typically 20 to 40% too narrow, by our tests, and can be under half the real one."]}, "run_times": {"this_property": ["HSE06 single point (28 atoms, 12 k-points): 64 s on 16 vCPUs (AMD EPYC).", "HSE06 DFPT permittivity and Born charges with their ground state (28 atoms, 12 k-points, further k-points of its own for the field's response): 8.1 min on 32 vCPUs (AMD EPYC).", "Together these used 4.6 vCPU-hours."]}}